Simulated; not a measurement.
{"formula": "Sr2Ag2NiO2Se2", "space_group": "I4/mmm", "property": "surface energy and band edges", "of": {"face": "(1 0 1)", "terminations": ["half a plane of Sr, with O at 0.33 Å beneath it as cut", "half a plane of Sr, with Ag at 0.68 Å beneath it as cut"]}, "method": {"name": "r²SCAN on a slab, with HSE06 for the band edges that are marked so", "program": "dft"}, "notes": ["The cut leaves half of one plane on each side, and a face that ends in a whole plane can have very different values.", "The cut breaks 9.9 Sr–Se (3.22 Å), 7.4 Sr–O (2.58 Å), 4.9 Ag–Se (2.77 Å) and 2.5 Ni–O (2.05 Å) bonds per nm², besides 4.9 Ag–Ag (2.90 Å) contacts, for the two new faces together.", "The slab's two sides differ, so its energy and stress are their means, and any pair of numbers is in the order of the terminations.", "The slab is bare and stoichiometric. A learned potential (PET-OMat) chose its cut and starting positions, from which r²SCAN relaxed it, with its middle held.", "The remaining notes are on the crystal's structure and ground state.", "r²SCAN can choose the wrong magnetic order, or give one to a crystal that really has none."], "caution": "Some of these results are doubtful; see the notes after them.", "values": {"mean_surface_energy_J_per_m2": null, "ionisation_energy_eV": null, "electron_affinity_eV": null}, "structure": {"cell": {"a": 4.102, "c": 19.357}, "sites": [["Ag", "4d", 0, 0.5, 0.25], ["Sr", "4e", 0, 0, 0.4187], ["Ni", "2a", 0, 0, 0], ["O", "4c", 0, 0.5, 0], ["Se", "4e", 0, 0, 0.1537]], "relaxed_in": "r²SCAN", "starting_structure": "a calculated one from the Open Quantum Materials Database", "slab": {"atoms": 90, "thickness_A": 20.1, "surface_cell": {"a": 8.2, "b": 10.1, "gamma": 101.7}}}, "ground_state": {"method": "r²SCAN", "program": "dft", "energy_above_hull_meV_per_atom": 22, "magnetic_order": "antiferromagnetic"}, "notes_on_the_results": {"notes": ["The slab, or the cell that it's set against, may not have kept the crystal's state of spins and orbitals, since the slab has under a quarter of that cell's gap. So its figures are unreliable, and none is given as a value.", "The remaining notes are on the crystal's structure and ground state.", "Without a U, the gap in r²SCAN of a compound with moments on an open d shell can be several times too narrow."], "on_the_method": {"known_error": "None applies, since it gives no value."}}, "run_times": {"this_property": ["The learned potential PET-OMat, first guess at the structure, which DFT may not use (18 atoms): 17 s on 4 vCPUs (Intel Xeon).", "The learned potential PET-OMat, screening and relaxations of candidate slabs, 4 runs: from 48 s (at most 96 atoms, 1 face) to 4.0 min (at most 96 atoms, 11 faces) on 16 vCPUs, summing to 6.9 min.", "r²SCAN single point, 26 runs (spin-polarised): from 20 s (18 atoms, 100 k-points) to 42 min (90 atoms, 42 k-points, cell with vacuum) on 16 vCPUs (AMD EPYC), summing to 2.5 h.", "r²SCAN relaxation in a fixed cell, 11 runs (spin-polarised, cell with vacuum): from 63 s (36 atoms, 16 k-points, 6 steps) to 8.1 min (90 atoms, 9 k-points, 6 steps) on 16 vCPUs (AMD EPYC), summing to 38 min.", "r²SCAN relaxation in a fixed cell (90 atoms, 20 k-points, spin-polarised, cell with vacuum, 6 steps): 7.6 min on 32 vCPUs (AMD EPYC).", "HSE06 single point with band energies (18 atoms, 24 k-points, bands at 2 k-points, spin-polarised): 47 s on 16 vCPUs (AMD EPYC).", "r²SCAN single point with band energies (18 atoms, 24 k-points, bands at 1 k-point, spin-polarised): 26 s on 4 vCPUs (AMD EPYC).", "r²SCAN single point with band energies, 5 runs (spin-polarised): from 13 s (18 atoms, 75 k-points, bands at 1 k-point) to 20 min (90 atoms, 42 k-points, bands at 17 k-points, cell with vacuum) on 16 vCPUs (AMD EPYC), summing to 44 min.", "HSE06 single point, 5 runs (spin-polarised, cell with vacuum): from 4.9 min (36 atoms, 9 k-points) to 15 min (54 atoms, 6 k-points) on 16 vCPUs (AMD EPYC), summing to 46 min.", "Together these used 81 vCPU-hours.", "These runs were for 5 cuts of its faces together."]}}